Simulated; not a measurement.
{"formula": "C13H24OS2", "space_group": "P2_1", "property": "band gap", "method": {"name": "HSE06, without phonons or spin–orbit coupling, but for the values that name the coupling", "program": "dft", "known_error": "In our tests on crystals of molecules or rare-gas atoms, HSE06's gap was 2 to 4.6 eV narrower than our G₀W₀'s and 3.8 narrower than one measured band gap, though 0.3 above one edge of absorption."}, "notes": ["HSE06's band edges were sought on its k-mesh, at points where the ground state's bands lie at or near their edges, and where its own levels pointed to a narrower gap. So a place that symmetry doesn't fix is usually taken from those bands, and is only rough.", "Coordinates of k are in the reciprocal axes of the conventional cell."], "structure": {"cell": {"a": 7.872, "b": 6.598, "c": 12.738, "beta": 97.78}, "sites": [["C", "2a", 0.0534, 0, 0.3018], ["C", "2a", 0.0745, 0.8481, 0.3933], ["C", "2a", 0.1163, 0.6124, 0.6977], ["C", "2a", 0.1914, 0.4876, 0.0288], ["C", "2a", 0.2148, 0.1357, 0.3086], ["C", "2a", 0.2181, 0.3007, 0.3934], ["C", "2a", 0.2216, 0.3214, 0.951], ["C", "2a", 0.2612, 0.2281, 0.2043], ["C", "2a", 0.3386, 0.1527, 0.9991], ["C", "2a", 0.3912, 0.4067, 0.4136], ["C", "2a", 0.3818, 0.095, 0.6701], ["C", "2a", 0.4362, 0.3308, 0.2274], ["C", "2a", 0.4421, 0.496, 0.312], ["H", "2a", 0.0312, 0.2394, 0.6158], ["H", "2a", 0.0454, 0.9124, 0.2282], ["H", "2a", 0.0732, 0.9249, 0.4693], ["H", "2a", 0.1192, 0.6903, 0.6222], ["H", "2a", 0.0983, 0.2583, 0.9162], ["H", "2a", 0.1412, 0.7238, 0.7612], ["H", "2a", 0.0996, 0.5978, 0.9903], ["H", "2a", 0.118, 0.4126, 0.3687], ["H", "2a", 0.1944, 0.7638, 0.3968], ["H", "2a", 0.1869, 0.2322, 0.4664], ["H", "2a", 0.2221, 0.5038, 0.7069], ["H", "2a", 0.2826, 0.3872, 0.8866], ["H", "2a", 0.3077, 0.571, 0.0587], ["H", "2a", 0.324, 0.0344, 0.3332], ["H", "2a", 0.2844, 0.9876, 0.635], ["H", "2a", 0.3475, 0.0326, 0.9409], ["H", "2a", 0.3487, 0.6124, 0.2818], ["H", "2a", 0.3449, 0.1507, 0.7446], ["H", "2a", 0.3887, 0.5252, 0.4737], ["H", "2a", 0.382, 0.2247, 0.6168], ["H", "2a", 0.4687, 0.2054, 0.026], ["H", "2a", 0.4745, 0.3973, 0.1559], ["H", "2a", 0.4901, 0.2978, 0.4462], ["H", "2a", 0.4699, 0.7121, 0.7465], ["O", "2a", 0.4194, 0.8835, 0.1495], ["S", "2a", 0.0925, 0.3946, 0.1401], ["S", "2a", 0.2684, 0.0144, 0.109]], "relaxed_in": "r²SCAN+rVV10", "starting_structure": "a measured one from the Crystallography Open Database"}, "values": {"band_gap_eV": 5.7, "gap_type": "indirect", "valence_top_at": "zone-boundary point k = (0.5, 0, 0)", "conduction_bottom_at": "near k = (0, 0.47, 0)", "least_direct_gap_eV": 5.79, "least_direct_gap_at": "near k = (0, 0.43, 0)", "band_gap_with_spin_orbit_eV": 5.7}, "ground_state": {"method": "r²SCAN+rVV10", "program": "dft", "energy_above_hull_meV_per_atom": 85, "band_gap_eV": 4.69, "magnetic_order": "none"}, "notes_on_the_results": {"notes": ["Spin–orbit coupling doesn't change the gap in r²SCAN on this structure, and so is taken not to change HSE06's.", "The remaining notes are on the crystal's structure and ground state.", "Its volume ends 5% smaller than in the measured structure from which it began. The calculation leaves out thermal and zero-point expansion."]}, "run_times": {"this_property": ["HSE06 single point with band energies (80 atoms, 8 k-points, bands at 6 k-points): 35 s on 16 vCPUs (AMD EPYC).", "r²SCAN single point, 2 runs (80 atoms): 13 s (18 k-points) and 35 s (60 k-points) on 16 vCPUs (Intel Xeon).", "r²SCAN single point with band energies, 3 runs (80 atoms, 18 k-points): from 18 s (bands at 10 k-points) to 72 s (bands at 68 k-points) on 16 vCPUs (Intel Xeon), summing to 2.2 min.", "r²SCAN+SOC single point with band energies (80 atoms, 18 k-points, with a search for the band edges over many further k-points): 3.6 min on 16 vCPUs (Intel Xeon).", "Together these used 1.9 vCPU-hours.", "Of these, the runs added for a study of the band edges with spin–orbit coupling (methods run: r²SCAN, r²SCAN+SOC) used 1.8 vCPU-hours.", "A calculation may also rest on runs that weren't added for it."]}}